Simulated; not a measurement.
{"formula": "Ti4MnRu3", "space_group": "P4/mmm", "property": "magnetic moments under pressure", "method": {"name": "r²SCAN, from cells of slightly less and more volume with the shape and atoms relaxed, at 0 K", "program": "dft", "known_error": "In our tests of r²SCAN on three strongly magnetic metals, the net moment's fall with pressure was within 12% of the measured one in two of them, but three times too small in YFe₂, and in 29 crystals whose d ln m/d ln V was 1 or more, another meta-GGA found no magnetic order in half, and typically differed by a factor of two in the rest."}, "notes": ["The remaining notes are on the crystal's structure and ground state.", "r²SCAN can give a metal moments that are too large, or that the real one lacks, and can choose the wrong order."], "caution": "The crystal's structure or ground state is in some doubt; see the notes after the results.", "values": {"log_moment_slope_with_log_volume": null, "hydrostatic_bulk_modulus_GPa": null}, "structure": {"cell": {"a": 3.058, "c": 12.287}, "sites": [["Ti", "2g", 0, 0, 0.1259], ["Ti", "2g", 0, 0, 0.3748], ["Mn", "1c", 0.5, 0.5, 0], ["Ru", "1d", 0.5, 0.5, 0.5], ["Ru", "2h", 0.5, 0.5, 0.2503]], "relaxed_in": "r²SCAN", "starting_structure": "a calculated one from the Alexandria database"}, "ground_state": {"method": "r²SCAN", "program": "dft", "energy_above_hull_meV_per_atom": 5, "magnetic_order": "ferrimagnetic", "kind_of_order_is_decided_in_this_method": false}, "notes_on_the_results": {"notes": ["Under pressure the stress doesn't follow the strain smoothly, as happens near a transition, so the numbers that follow may be far off, and don't count as results. With 2% less and more volume (steps of 0.02 in ln V), and the shape and atoms relaxed, in the same magnetic order, the pressure changes by +0.91 and −3.27 GPa, which is a bulk modulus of 104 GPa. Each 1% of volume changes a by 0.29% and c by 0.42%. The integral of the spin density's size, which is 0.57 μB per atom, changes by −43.05% when squeezed and by +7.21% when stretched. Those make no single slope, as where the spin state changes. The squeezed side alone gives a d ln m/d ln V of 21.53 and the stretched side 3.61, and neither counts as a result.", "The remaining notes are on the crystal's structure and ground state.", "The magnetic order is undecided, since the lowest states are too close to rank with confidence."]}, "run_times": {"this_property": ["r²SCAN relaxation in a fixed cell, 7 runs (8 atoms, 768 k-points, spin-polarised): from 18 s (3 steps) to 34 s (5 steps) on 16 vCPUs (AMD EPYC), summing to 3.0 min."]}}